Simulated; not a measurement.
{"formula": "CoTiO3", "space_group": "R-3", "property": "each d shell's own U and V, and the gap and moments with them", "method": {"name": "linear response for U and V, starting from the crystal as relaxed in r²SCAN+U (U = 2.3 eV on Co and 1.4 eV on Ti)", "program": "dft", "settings": {"element": "Co"}, "run_in": "PBEsol+U+V", "as_run": ["The DFT code calculated U and V by linear response in PBEsol, in the ground state's magnetic order and with no atom moved, and repeated that until they were self-consistent."], "by_quantity": ["band gap, spin moment of Co: PBEsol with its own U and V"], "in_general": "U, the repulsion within a d shell, and V, that with the ligands' p shells, come from their occupations' response to shifted levels, self-consistently in PBEsol, on the ground state's structure and magnetic order. A U belongs to its functional and orbitals, here the 2+ ions'. Gaps missed measured ones by 0.7 eV on average. A 3d oxide's valence top can be falsely O p, as in LiCoO₂. The DFT code calculates the states, their responses and each U and V. Our own scripts take means, gaps and orbitals' shares from its outputs, and the middle of any V that it gives only as a range.", "caveats": ["U and V are calculated, but the orbitals on which they act were chosen here partly for giving gaps nearer to some measured ones, perhaps including this crystal's."]}, "notes": ["The DFT code calculated U and V by linear response in PBEsol, in the ground state's magnetic order and with no atom moved, and repeated that until they were self-consistent."], "values": {"mean_U_by_linear_response_in_eV": 7.73, "mean_V_to_the_ligands_by_linear_response_in_eV": 0.93, "band_gap_by_PBEsol+U+V_in_eV": 4.25, "largest_moment_of_an_atom_by_PBEsol+U+V_in_μB": 2.6, "d_share_of_the_valence-band_top_by_PBEsol+U+V_in_%": 16}, "structure": {"cell": {"a": 5.08, "c": 13.897}, "sites": [["Co", "6c", 0, 0, 0.1432], ["Ti", "6c", 0, 0, 0.3546], ["O", "18f", 0.0183, 0.3719, 0.9208]], "relaxed_in": "r²SCAN+U (U = 2.3 eV on Co and 1.4 eV on Ti)", "starting_structure": "a measured one from the Crystallography Open Database"}, "notes_on_the_results": {"notes": ["U: Co 7.73 and Ti 5.80 eV. V: Co–O 1.05 eV at 2.05 Å and 0.81 eV at 2.19 Å; Ti–O 1.21 eV at 1.88 Å and 0.95 eV at 2.09 Å.", "Raising the d levels of one Co atom drives electrons out of its shell at 0.0528 per eV with the potential held, and at 0.0382 once the other electrons have responded. U is roughly the difference of those two rates' reciprocals.", "Occupations of the natural d orbitals, out of 1: Co, 7.17 electrons, majority 0.99 × 5 and minority 0.99 × 2, 0.09 × 2, 0.03; Ti, 1.98 electrons, 0.28 × 2, 0.14 × 3 of each spin.", "Band gap: U and V give 4.25 eV, the same U alone gives 3.81 eV, and plain PBEsol gives none.", "Moments within atomic spheres, with U and V, with the same U alone and with neither, in turn: Co 2.60, 2.62 and 2.43 μB.", "Within 0.3 eV of the k-mesh's band edges, the valence band is 83% O p, 12% Co d and 4% Ti d, and the conduction band 78% Ti d, 9% Co d and 8% O p. Here d is counted on the 2+ ions' orbitals. So large a U sinks the filled d levels too far: the top came out mostly O p even in oxides whose real top is a 3d shell's, such as LiCoO₂, so this can't show whether the real top is d or p."]}, "run_times": {"this_calculation": ["PBEsol+U+V self-consistent Hubbard parameters by DFPT with ground states and bands (20 atoms, 16 k-points, 4-point q-mesh, spin-polarised): 4.0 min on 32 vCPUs (Intel Xeon)."]}}